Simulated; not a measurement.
{"formula": "RbPb2MoF8", "space_group": "P2/m", "property": "electric field gradients and quadrupole couplings", "method": {"name": "r²SCAN+U (U = 2.7 eV on Mo)", "program": "dft", "known_error": "In our tests on 74 crystals, none a known magnet or with a U, 83 quadrupole couplings lay typically 10% from the measured ones, but small ones can be far off, and in four salts with nearly degenerate d orbitals Fe's Mössbauer splittings were mostly 1.6 to 3 times too large."}, "notes": ["The gradients are for atoms at rest. Vzz is the tensor's principal value of largest size. A coupling is the size of eQVzz/h, for the isotope's tabulated quadrupole moment Q (Stone, IAEA, INDC(NDS)-0833, 2021). A site's number counts its element's sites in the structure's order.", "Spin–orbit coupling is left out, which can move the gradients at and beside Pb. In our tests it moved some heavy elements' by next to nothing, and Bi's in Bi₂Se₃ by over half.", "We haven't compared a gradient at Pb with measurement, so the known error doesn't cover it.", "The gradients are those of the magnetic state, whose order, uneven filling of the orbitals or slight distortion can give a site a gradient or an asymmetry that the structure's symmetry forbids. Where it makes a site's atoms differ, the largest is given. An NQR line leaves out the hyperfine field of that order, which would split it.", "The remaining notes are on the crystal's structure and ground state.", "The gap in r²SCAN+U may be too narrow, but a U on Mo or W can also open a gap in a crystal that is really a metal.", "r²SCAN+U can choose the wrong magnetic order, or give one to a crystal that really has none."], "caution": "Some of these results are doubtful; see the notes after them.", "values": {"sites": {"Rb": {"Vzz_1e21_V_per_m2": -4.87, "asymmetry": 0.28, "Vzz_axis": "at 48° to its shortest bond (to F)", "isotope": "87Rb", "quadrupole_coupling_size_MHz": 15.7, "highest_NQR_line_MHz": 7.96}, "Pb": {"Vzz_1e21_V_per_m2": -17.8, "asymmetry": 0.94}, "Mo": {"Vzz_1e21_V_per_m2": -3.84, "asymmetry": 0.69, "isotope": "95Mo", "quadrupole_coupling_size_MHz": 2.04, "highest_NQR_line_MHz": 0.569}, "F1": {"Vzz_1e21_V_per_m2": 4.58, "asymmetry": 0.22}, "F2": {"Vzz_1e21_V_per_m2": 6.79, "asymmetry": 0.45}, "F3": {"Vzz_1e21_V_per_m2": 7.21, "asymmetry": 0.47}}}, "structure": {"cell": {"a": 4.435, "b": 7.988, "c": 5.745, "beta": 96.8}, "sites": [["Rb", "1a", 0, 0, 0], ["Pb", "2l", 0.5, 0.2536, 0.5], ["Mo", "1b", 0, 0.5, 0], ["F", "2m", 0.4617, 0, 0.7219], ["F", "2n", 0.4137, 0.5, 0.2099], ["F", "4o", 0.0538, 0.3067, 0.7603]], "relaxed_in": "r²SCAN+U (U = 2.7 eV on Mo)", "starting_structure": "a calculated one from the Alexandria database"}, "ground_state": {"method": "r²SCAN+U", "program": "dft", "energy_above_hull_meV_per_atom": 46, "magnetic_order": "antiferromagnetic"}, "notes_on_the_results": {"notes": ["Where the asymmetry is near 1, Vzz's sign and axis say little."]}, "run_times": {"this_property": ["r²SCAN+U single point with electric field gradients (24 atoms, 112 k-points, spin-polarised): 13 s on 16 vCPUs (AMD EPYC)."]}}